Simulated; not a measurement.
{"formula": "AgMoO2(PO4)", "space_group": "P2_1/c", "property": "point defect", "of": {"defect": "F on O's site", "site": ["O", "4e", 0.0373, 0.1644, 0.7556]}, "method": {"name": "r²SCAN supercell at one k-point, searched from several starting structures in PBEsol, corrected for its size, and set against HSE06's band edges", "program": "VASP 6.6.1, with our DFT code for the band edges and the permittivity, and pydefect 0.10.1 for the correction"}, "notes": ["The remaining notes are on the crystal's structure and ground state.", "r²SCAN puts Cu's and Ag's filled d levels too high, so such a compound's gap is typically 0.8 to 1.5 eV too narrow, and can close."], "caution": "Some of these results are doubtful; see the notes after them.", "structure": {"cell": {"a": 6.346, "b": 11.924, "c": 13.408, "beta": 115.66}, "sites": [["Ag", "4e", 0.0829, 0.213, 0.1255], ["Ag", "4e", 0.3725, 0.7019, 0.8587], ["Mo", "4e", 0.1438, 0.1014, 0.8851], ["Mo", "4e", 0.3759, 0.6019, 0.1311], ["P", "4e", 0.1897, 0.1129, 0.4356], ["P", "4e", 0.3663, 0.5414, 0.6233], ["O", "4e", 0.0373, 0.1644, 0.7556], ["O", "4e", 0.0626, 0.5683, 0.1208], ["O", "4e", 0.1072, 0.9613, 0.8581], ["O", "4e", 0.1492, 0.6164, 0.5959], ["O", "4e", 0.1957, 0.2374, 0.4656], ["O", "4e", 0.2741, 0.6752, 0.0078], ["O", "4e", 0.2918, 0.0704, 0.0624], ["O", "4e", 0.2955, 0.096, 0.3526], ["O", "4e", 0.3342, 0.0509, 0.5429], ["O", "4e", 0.444, 0.7037, 0.2316], ["O", "4e", 0.4765, 0.1083, 0.9174], ["O", "4e", 0.4961, 0.5248, 0.7476]], "relaxed_in": "r²SCAN", "starting_structure": "a calculated one from the Materials Project"}, "values": {"host_band_gap_eV": 3.35, "stable_charges": [1, 0], "transition_levels": [{"charges": "+1/0", "above_valence_band_eV": 2.04, "below_conduction_band_eV": 1.32}], "formation_energy_with_fermi_level_at_valence_band_top_eV": {"+1": -1.8, "0": 0.23, "-1": 4.48}, "formation_energy_with_fermi_level_in_mid_gap_eV": -0.13, "growth_for_these_energies": {"favours_the_defect": "most", "chemical_potentials_from_elements_at_0_K_eV": {"F": -2.59, "O": -1.53}, "in_equilibrium_with": ["elemental Ag", "solid MoO₂F₂ from Alexandria", "solid Mo₃O₆(P₂O₇) (structure by analogy)", "solid AgPO₂F₂ from the Materials Project"]}, "unpaired_electrons": {"+1": 0, "0": 1}, "capture_of_a_carrier": {"charge_before": 0, "captures": "hole", "zero_phonon_line_eV": 2.04, "relaxation_energy_eV": 0.87, "mean_phonon_energy_meV": 88, "huang_rhys_factor": null, "classical_barrier_to_nonradiative_capture_eV": 0.39, "emission_peak_if_radiative_eV": 1.17, "emission_width_at_300_K_eV": 0.67}}, "ground_state": {"method": "r²SCAN", "program": "our DFT code", "energy_above_hull_meV_per_atom": 0, "magnetic_order": "none"}, "notes_on_the_results": {"notes": ["Charges from +1 to −1 were calculated, in a supercell of 144 atoms whose images lie 12.7 Å apart. There, at one mean-value k-point, away from Γ, VASP relaxed 13 defect structures with PBEsol, and then, with r²SCAN, the best at each charge that the defect held. A relaxation stops, often at its first step in the second functional, once it is predicted to gain under 4 meV more in the first or 8 meV in the second, and that gain is counted. One that runs out of steps may have up to 50 meV left. The size correction (after Kumagai and Oba) uses a static permittivity of 12.9 to 18.3 by axis. Of three sites it is on the one that is lowest at a charge of +1, by 0.60 and 0.60 eV in PBEsol. Its other charges were started only there, and on another site its levels may differ. Of the twelve sites that O has, only three were calculated.", "Aligned by the mean electrostatic potential, HSE06's valence-band top lies 0.84 eV below r²SCAN's, and its conduction-band bottom 0.37 eV above r²SCAN's, whose gap is 2.15 eV with the supercell's settings. Unless it is said below, a deep level stays put while those edges move, so its depth changes by that edge's shift.", "At a charge of +1, it has 1 Mo at 1.92 Å, where O had 1 Mo at 1.74 Å. At a charge of 0, with one unpaired electron and 81% of the atoms' spin on one Mo, it has 1 Mo at 1.97 Å, where O had 1 Mo at 1.74 Å.", "At a charge of 0 the defect can capture a hole from the valence-band top, which frees 2.04 eV. The atoms then move, by 3.7 amu^½ Å in mass-weighted distance, and give 0.87 eV to phonons, so the emission peaks at 1.17 eV. Of that relaxation, 0.27 eV is the correction for the cell's size, mostly for the ions' polarisation beyond it. The motion and its forces are only those within the cell. By the forces that set off that motion, the phonons' mean energy is 88 meV, and so the Huang–Rhys factor is 9.8. That makes the band 0.65 eV wide at half its height in the cold, and 0.67 eV at 300 K. The two states' parabolas cross 0.39 eV up, which is the classical barrier to capture without light. Any error in HSE06's gap passes into these energies. Stiff modes rule the phonons' mean energy, and far softer ones the atoms' motion, so that Huang–Rhys factor can't be trusted. The hole is taken from its band's edge, though by this method it first traps itself in this crystal, by 0.62 eV, which would lower the zero-phonon line by as much. In our tests in GaN, this method's emission peaks were 0.15 to 0.9 eV too low.", "At a charge of −1 the extra electrons spread widely from each of the search's usual starting structures that settled in PBEsol, whose conduction band lies too low. A DX centre isn't ruled out.", "F₂ and O₂ are taken as no richer than at 1000 K and 1 bar, and all else is at 0 K. With the Fermi level less than 1.80 eV above the valence-band top its energy is below zero, so it would form until it had pushed the Fermi level back.", "At a charge of −1, where it isn't stable, the last carriers may be the band's own, which only so small a cell holds near the defect. Only the nearest neighbours are listed, so longer bonds may be left out. In such a compound of Mo, HSE06's gap may be too wide as well as too narrow, and the levels' depths err with it. The edges' error also passes into the formation energies of charged states, and of those with a shallow or localised carrier."], "on_the_method": {"known_error": "Twenty donors' levels were 0.15 eV from measured ones on average, but the seven deeper than 0.1 eV were 0.4 off and the worst 1.4; formation energies were 0.5 eV off for Schottky and Frenkel pairs, nearly all in halides, and a like calculation of neutral oxygen vacancies was 0.8 eV off."}}, "run_times": {"this_property": ["Our DFT code, r²SCAN single point (72 atoms, 12 k-points): 20 s on 16 vCPUs (Intel Xeon).", "Our DFT code, HSE06 single point with band energies (72 atoms, 6 k-points, bands at 1 k-point): 4.4 min on 32 vCPUs (Intel Xeon).", "Our DFT code, r²SCAN single point with band energies (72 atoms, 24 k-points, bands at 4 k-points): 16 s on 16 vCPUs (AMD EPYC).", "Our DFT code, r²SCAN DFPT Γ-point phonons, permittivity and Born charges with their ground state (72 atoms, 20 k-points, further k-points of its own for the field's response): 19 min on 16 vCPUs (Intel Xeon).", "pydefect, finite-size charge corrections, 14 runs: 2 s each on 4 vCPUs, summing to 28 s.", "Its runs, timed or not, include those on the perfect crystal, and any on an element, but not those behind its hull of competing phases."]}}